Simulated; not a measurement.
{"material": "amorphous SiO₂/largely crystalline HfO₂ with an oxide layer of 75% Tb and 25% Pr", "family": "dipole layers between amorphous silica and largely crystalline hafnia", "design": {"dopant": "Pr", "codopant": "Tb", "share": 75}, "added_cations_1e14_per_cm2": {"Pr": 1.81, "Tb": 5.44}, "method": "Learned potentials made this structure. NEP89 quenched the two films, and PET-MAD relaxed them, and then, with every mass set to 25 u, melted the middle of the stack at 5000 K, held it at 3200 K for 4.5 ps, cooled it to 1400 K in 9 ps and then to 100 K, and relaxed it. r²SCAN in our DFT code at 500 eV (PAW, Γ point, dipole correction) then relaxed it for up to 12 steps, towards 0.12 eV/Å. Atoms tagged 0 stayed where the potentials put them, and those tagged 2 moved as one body. The undoped stacks' and crystalline oxides' values were calculated beforehand in our DFT code, with the same PAW files. A threshold shift is the vacuum step of a blank, which is the same stack with a layer of HfO₂, less this stack's. The learned potential is poor for open 4f shells, so it melted La in place of Pr, and only the DFT relaxation tells the two apart. There Pr is trivalent, with its 4f electrons held in the core, so their levels are left out of the gap. The learned potential is poor for open 4f shells, so it melted Y in place of Tb, and only the DFT relaxation tells the two apart. There Tb is trivalent, with its 4f electrons held in the core, so their levels are left out of the gap.", "check_against_measurements": "This method missed its check: for six elements, differences between mean shifts were 0.32 V off, where 0.25 was allowed and predicting no change gives 0.44. That supports a large change's direction, and not its size. The other quantities are unchecked. No measured shift was compared for Pr. No measured shift was compared for Tb.", "limits": "There is no silicon channel, gate metal or fixed charge, and the layer was put at the interface by hand. The potentials have no explicit long-range electrostatics. PET-MAD's energies favour large dipoles more than r²SCAN's do, so it probably exaggerates differences between layers. The slab's free faces can set its gap. The melt's height is fixed by an assumed volume for each oxide, which the added thickness mostly repeats.", "note": "This is one small glass. Its step scatters from glass to glass by 0.6 to 1.2 V, depending on the layer, so only the mean of many is a prediction. A state's shares are as our DFT code divides it among the atoms, and another division would give other shares.", "caution": "Some of these results are doubtful; see the notes after them.", "zero_of_the_shifts": "The blank only adds HfO₂ to HfO₂, which should shift nothing, yet its vacuum step lies 0.26 ± 0.05 V from that of the stack with no layer, for an unknown cause. So the zero of these shifts is unsure by about that much, and those from the blank were mostly more negative than the measured ones.", "threshold_shift_of_all_cells_V": {"mean": -0.464, "standard_error": 0.074, "cells": 128, "mean_from_the_stack_with_no_layer": -0.199}, "r2SCAN": {"vacuum_step_hafnia_less_silica_eV": -1.091, "slab_gap_eV": 3.893, "highest_filled_state_shares": {"Si": 0.0, "O": 0.94, "Hf": 0.06, "Pr": 0.0, "Tb": 0.0}, "lowest_empty_state_shares": {"Si": 0.0, "O": 0.45, "Hf": 0.55, "Pr": 0.0, "Tb": 0.0}, "threshold_shift_V": -0.75, "largest_force_left_eV_per_angstrom": 0.105, "dopants": {"Pr": {"effective_coordination_number": 6.21, "oxygen_bond_angstrom": 2.43, "share_of_its_oxygens_on_Si": 0.62, "share_of_its_oxygens_on_Hf": 0.62}, "Tb": {"effective_coordination_number": 5.21, "oxygen_bond_angstrom": 2.275, "share_of_its_oxygens_on_Si": 0.55, "share_of_its_oxygens_on_Hf": 0.55}}, "Si_O_Si_bridges": 37, "oxygens_on_one_Si": 22, "O_O_bonds": 0}, "structure_from_the_learned_potentials": {"cell_angstrom": [10.5, 10.5, 29.0], "elements": "Si O O O O Si Si O O O Si O Si O O Si Si O Si Si O O O O O O O Si O O Si O O O O O O O Si O Si Si O O Si O Si O O O O Si O O O O Si O O O Si O O Si O O Si O O Si Si Si O O O O Hf O O Hf Hf O O O O O Hf O O O O O Hf O O O Hf O O O O O O Hf O O Hf Hf Hf O O O O O Hf O O Hf Hf Hf O O Hf O O Hf O O O O Hf Hf O O Hf O Hf O Hf Hf O Hf Hf O Pr O O O Tb O O O O O Tb Tb Tb Pr O O O Tb O Tb", "tags": "11111010010010001101010101001101001111001001101010010010000111100101101111211121121112111212112221221111212212122111111222222121212211222212222211111111111111111111", "positions_angstrom": [[3.894, 2.26, 17.032], [5.102, 4.927, 12.026], [4.632, 0.496, 11.551], [8.713, 4.724, 14.6], [6.049, 3.821, 14.303], [1.683, 9.349, 5.755], [9.176, 6.836, 9.44], [3.358, 4.165, 8.35], [4.925, 0.256, 5.512], [8.344, 8.027, 10.18], [9.61, 0.079, 5.939], [5.833, 0.377, 7.979], [3.355, 1.573, 11.315], [0.012, 7.313, 8.631], [5.95, 8.423, 5.183], [5.747, 9.278, 8.249], [8.267, 1.998, 9.876], [3.816, 4.065, 20.284], [7.364, 8.308, 6.027], [5.027, 4.942, 13.66], [2.105, 6.207, 7.598], [0.372, 4.173, 12.207], [8.967, 1.576, 5.761], [3.074, 1.806, 15.681], [4.511, 8.769, 7.304], [5.527, 9.228, 9.817], [7.072, 8.589, 7.61], [4.584, 9.181, 5.71], [7.104, 0.894, 10.355], [0.693, 4.045, 17.779], [1.116, 0.447, 8.06], [3.524, 2.027, 9.77], [8.209, 4.13, 6.451], [3.106, 8.949, 5.032], [3.778, 7.103, 12.492], [6.113, 6.956, 11.045], [3.633, 2.48, 12.618], [1.752, 1.238, 11.593], [8.014, 2.541, 6.683], [8.266, 6.064, 8.352], [4.593, 6.363, 11.329], [0.682, 6.831, 7.226], [0.907, 7.991, 6.148], [9.766, 1.436, 10.297], [3.429, 9.028, 15.796], [1.533, 2.036, 8.045], [5.985, 10.383, 10.878], [8.243, 2.182, 8.255], [1.521, 5.234, 10.039], [2.145, 10.183, 7.067], [6.48, 2.259, 6.275], [0.457, 0.462, 10.846], [10.131, 0.107, 7.496], [10.202, 5.732, 6.57], [5.759, 6.267, 14.382], [7.892, 6.78, 5.858], [8.597, 5.654, 6.802], [3.987, 2.076, 7.085], [8.492, 9.428, 5.619], [9.614, 5.876, 10.711], [1.044, 5.292, 18.768], [6.675, 9.368, 11.99], [7.942, 3.415, 10.502], [5.31, 1.259, 6.716], [0.48, 10.253, 5.061], [3.493, 4.77, 14.134], [3.064, 2.584, 8.283], [1.224, 10.349, 9.538], [8.104, 7.532, 12.812], [2.675, 5.5, 8.918], [7.32, 7.922, 11.44], [0.62, 5.532, 11.356], [8.139, 7.547, 18.934], [5.275, 6.589, 18.439], [1.956, 9.229, 22.155], [7.056, 0.203, 14.53], [9.479, 7.466, 16.801], [4.796, 9.557, 15.154], [8.954, 9.229, 22.153], [10.136, 4.008, 16.003], [3.317, 7.646, 18.361], [3.706, 8.903, 23.967], [8.473, 2.458, 16.212], [8.542, 3.53, 18.942], [1.741, 8.546, 19.116], [1.952, 1.256, 21.953], [8.77, 5.525, 19.24], [2.581, 5.795, 18.764], [3.839, 3.867, 17.2], [5.455, 3.977, 22.153], [7.031, 5.532, 20.263], [8.956, 3.981, 22.156], [7.24, 2.386, 17.806], [6.496, 4.328, 17.277], [3.705, 1.21, 23.907], [0.204, 6.462, 23.918], [3.707, 10.342, 22.437], [9.788, 10.108, 14.598], [7.206, 6.461, 23.913], [1.956, 3.981, 22.152], [4.437, 8.397, 19.776], [8.356, 0.929, 18.817], [3.463, 1.657, 18.494], [4.403, 2.161, 20.301], [0.208, 3.651, 23.966], [3.653, 0.261, 20.437], [5.455, 7.757, 23.543], [0.204, 10.344, 22.438], [6.188, 7.598, 20.091], [7.204, 3.651, 23.968], [9.662, 9.318, 17.51], [0.204, 8.905, 23.966], [8.953, 1.257, 21.956], [0.856, 1.193, 18.263], [4.906, 4.669, 18.623], [0.067, 6.56, 18.393], [0.962, 6.724, 12.403], [8.916, 9.564, 19.371], [7.158, 5.32, 15.651], [8.954, 7.757, 23.544], [8.956, 6.508, 21.959], [3.707, 6.461, 23.915], [5.455, 2.505, 23.543], [5.453, 1.256, 21.957], [0.205, 1.211, 23.91], [2.072, 10.434, 19.26], [7.203, 8.902, 23.968], [0.085, 10.398, 20.29], [5.453, 6.504, 21.96], [1.067, 4.844, 14.992], [8.955, 2.506, 23.542], [1.954, 7.758, 23.547], [8.823, 5.428, 17.083], [7.137, 9.445, 20.326], [0.206, 5.096, 22.444], [5.456, 9.227, 22.151], [3.706, 5.095, 22.442], [7.206, 1.21, 23.914], [8.731, 1.277, 14.531], [7.206, 5.093, 22.441], [1.954, 6.508, 21.962], [1.955, 2.506, 23.539], [7.206, 10.344, 22.44], [3.705, 3.652, 23.967], [0.904, 0.206, 16.126], [3.468, 7.44, 16.233], [3.851, 6.22, 9.851], [10.422, 9.83, 11.798], [10.037, 2.19, 19.712], [5.471, 1.788, 16.744], [0.219, 2.267, 14.989], [7.677, 7.383, 15.822], [2.222, 9.18, 14.734], [5.889, 2.822, 19.289], [6.532, 8.508, 14.357], [1.839, 3.23, 13.739], [10.152, 8.388, 13.275], [5.152, 1.458, 14.323], [0.188, 7.452, 15.292], [8.489, 2.193, 12.911], [3.029, 9.698, 17.267], [2.309, 6.65, 14.305], [0.165, 4.822, 20.148], [8.542, 4.191, 12.342]]}, "structure_after_r2SCAN": {"cell_angstrom": [10.5, 10.5, 29.0], "elements": "Si O O O O Si Si O O O Si O Si O O Si Si O Si Si O O O O O O O Si O O Si O O O O O O O Si O Si Si O O Si O Si O O O O Si O O O O Si O O O Si O O Si O O Si O O Si Si Si O O O O Hf O O Hf Hf O O O O O Hf O O O O O Hf O O O Hf O O O O O O Hf O O Hf Hf Hf O O O O O Hf O O Hf Hf Hf O O Hf O O Hf O O O O Hf Hf O O Hf O Hf O Hf Hf O Hf Hf O Pr O O O Tb O O O O O Tb Tb Tb Pr O O O Tb O Tb", "tags": "11111010010010001101010101001101001111001001101010010010000111100101101111211121121112111212112221221111212212122111111222222121212211222212222211111111111111111111", "positions_angstrom": [[3.728, 2.163, 16.872], [5.042, 4.891, 11.926], [4.617, 0.446, 11.547], [8.608, 4.663, 14.516], [5.944, 3.722, 14.199], [1.683, 9.349, 5.755], [9.176, 6.836, 9.425], [3.358, 4.165, 8.35], [4.925, 0.256, 5.512], [8.351, 8.024, 10.168], [9.61, 0.079, 5.939], [5.833, 0.377, 7.979], [3.346, 1.529, 11.274], [0.012, 7.313, 8.631], [5.95, 8.423, 5.183], [5.747, 9.278, 8.249], [8.231, 1.983, 9.868], [3.628, 3.928, 20.099], [7.364, 8.308, 6.027], [4.939, 4.854, 13.556], [2.105, 6.207, 7.598], [0.294, 4.089, 12.126], [8.967, 1.576, 5.761], [2.916, 1.719, 15.51], [4.511, 8.769, 7.304], [5.496, 9.203, 9.808], [7.072, 8.589, 7.61], [4.584, 9.181, 5.71], [7.096, 0.85, 10.348], [0.55, 3.959, 17.649], [1.116, 0.447, 8.06], [3.531, 1.98, 9.742], [8.209, 4.13, 6.451], [3.106, 8.949, 5.032], [3.775, 7.091, 12.456], [6.105, 6.922, 10.99], [3.63, 2.475, 12.533], [1.733, 1.229, 11.58], [8.014, 2.541, 6.683], [8.266, 6.064, 8.352], [4.576, 6.357, 11.285], [0.682, 6.831, 7.226], [0.907, 7.991, 6.148], [9.746, 1.458, 10.288], [3.246, 8.995, 15.581], [1.533, 2.036, 8.045], [5.978, 10.342, 10.869], [8.243, 2.182, 8.255], [1.516, 5.17, 10.011], [2.145, 10.183, 7.067], [6.48, 2.259, 6.275], [0.422, 0.464, 10.832], [10.131, 0.107, 7.496], [10.202, 5.732, 6.57], [5.66, 6.17, 14.288], [7.892, 6.78, 5.858], [8.597, 5.654, 6.802], [3.987, 2.076, 7.085], [8.492, 9.428, 5.619], [9.591, 5.833, 10.658], [0.906, 5.199, 18.64], [6.67, 9.314, 11.961], [7.829, 3.399, 10.44], [5.31, 1.259, 6.716], [0.48, 10.253, 5.061], [3.402, 4.666, 14.013], [3.064, 2.584, 8.283], [1.205, 10.348, 9.537], [8.073, 7.444, 12.775], [2.675, 5.5, 8.918], [7.314, 7.871, 11.411], [0.58, 5.449, 11.3], [7.99, 7.431, 18.799], [5.132, 6.464, 18.25], [1.772, 9.05, 21.954], [6.918, 0.146, 14.436], [9.342, 7.36, 16.702], [4.586, 9.554, 14.912], [8.771, 9.05, 21.952], [10.002, 3.893, 15.889], [3.204, 7.551, 18.141], [3.523, 8.724, 23.767], [8.308, 2.375, 16.061], [8.378, 3.407, 18.79], [1.639, 8.417, 18.935], [1.768, 1.078, 21.752], [8.614, 5.397, 19.112], [2.436, 5.717, 18.585], [3.7, 3.766, 17.051], [5.272, 3.798, 21.953], [6.832, 5.374, 20.058], [8.772, 3.802, 21.956], [7.084, 2.265, 17.662], [6.353, 4.205, 17.148], [3.521, 1.031, 23.707], [0.021, 6.283, 23.717], [3.523, 10.163, 22.236], [9.588, 9.989, 14.534], [7.022, 6.282, 23.712], [1.773, 3.802, 21.951], [4.354, 8.358, 19.494], [8.191, 0.808, 18.651], [3.272, 1.552, 18.32], [4.21, 2.021, 20.121], [0.024, 3.472, 23.766], [3.477, 0.109, 20.244], [5.271, 7.578, 23.343], [0.021, 10.165, 22.237], [6.031, 7.483, 19.898], [7.02, 3.472, 23.768], [9.551, 9.221, 17.376], [0.021, 8.726, 23.766], [8.769, 1.078, 21.756], [0.673, 1.109, 18.114], [4.779, 4.551, 18.481], [-0.091, 6.455, 18.296], [0.941, 6.635, 12.331], [8.747, 9.453, 19.208], [7.04, 5.233, 15.561], [8.771, 7.578, 23.343], [8.773, 6.329, 21.758], [3.523, 6.282, 23.715], [5.271, 2.326, 23.342], [5.269, 1.077, 21.756], [0.021, 1.032, 23.709], [1.897, 10.313, 19.083], [7.02, 8.723, 23.767], [-0.074, 10.238, 20.107], [5.269, 6.325, 21.759], [0.957, 4.705, 14.895], [8.772, 2.327, 23.342], [1.771, 7.579, 23.346], [8.68, 5.317, 16.974], [6.962, 9.339, 20.149], [0.022, 4.917, 22.243], [5.273, 9.048, 21.95], [3.523, 4.916, 22.241], [7.022, 1.031, 23.713], [8.594, 1.194, 14.396], [7.022, 4.914, 22.241], [1.77, 6.329, 21.762], [1.772, 2.327, 23.338], [7.023, 10.165, 22.239], [3.522, 3.473, 23.766], [0.74, 0.124, 16.001], [3.404, 7.414, 16.027], [3.829, 6.256, 9.813], [10.37, 9.845, 11.783], [9.878, 2.075, 19.592], [5.301, 1.678, 16.601], [0.082, 2.14, 14.894], [7.533, 7.299, 15.747], [1.997, 9.087, 14.558], [5.716, 2.661, 19.135], [6.392, 8.444, 14.278], [1.749, 3.088, 13.653], [10.136, 8.324, 13.229], [5.036, 1.414, 14.215], [0.084, 7.304, 15.235], [8.404, 2.162, 12.803], [2.83, 9.637, 17.053], [2.217, 6.513, 14.232], [0.02, 4.679, 20.0], [8.45, 4.195, 12.271]]}, "notes_on_the_results": {"known_limit": "Where our DFT code holds a lanthanide's 4f shell in the core, it uses pslibrary's PAW files with an added f projector. That projector was set by agreement with VASP, so a repeat in VASP isn't wholly independent. "}, "run_times": ["melt and quench of 2 cells with the learned potential PET-MAD, 64 runs (164 atoms): 2,642 to 5,636 s each on 4 vCPUs (AMD EPYC, Intel Xeon).", "r²SCAN relaxation in our DFT code, 128 runs (164 atoms): 145 to 1,518 s each on 16 vCPUs (AMD EPYC, Intel Xeon).", "HSE06 single point in our DFT code, 4 runs (164 atoms): 459 to 726 s each on 16 vCPUs (AMD EPYC)."]}